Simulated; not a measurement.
{"material": "Cu(111) on B-ended ScB₂(11−21) (aluminium diboride structure)", "family": "metal films on borides", "design": {"metal": "Cu(111)", "substrate": "ScB2(11-21):B"}, "interface": "Cu(111) on B-ended ScB₂(11−21) (aluminium diboride structure)", "metal_structure": "fcc", "model": "A clean film on a clean face, at 0 K. It is strained to a common cell with at least six of its atoms to a layer, and never to a smaller one or a multiple of that, even where the two lattices match, so it usually meets the face at many different sites. The work of adhesion is the work to part them, or twice the metal's surface energy if that is less. The contact angle follows from it by the Young–Dupré equation.", "method": "r²SCAN+rVV10 with PAW at 450 eV, in the DFT code. The learned potential PET-MAD searched for the face's reconstruction and the film's placing, and DFT relaxed the lowest that it found, with the ceramic's lower half held and the film's outer layers rigid. There is no dipole correction. Each material's crystal and surface energy, and an insulator's band edges, were calculated once beforehand, and aren't among this design's timed runs.", "check_against_measurements": {"summary": "The work of adhesion was compared with published wetting, mostly read at second hand (Samsonov 1973, Passerone 2006 and 2007, and others). Nearly all is of liquid drops, whose works were divided by 0.78, the median ratio of the liquids' measured tensions to the calculated surface energies. On 18 pairs, changes were 1.21 J/m² off, against 1.36 for predicting none. All 18 were calculated to wet fully, though 13 were measured at over 90°, perhaps on oxidised faces. Each value is then twice the metal's surface energy, whatever the substrate. With one disputed pair, Cu on TiB₂, the method is no better than predicting no change. The height is unchecked. Those pairs are all on TiB₂, ZrB₂ and HfB₂, so the other borides are unchecked, as are films of Sb, Bi and compounds.", "properties": {"work of adhesion": {"bar": "missed, with an error in a change of 1.21 J/m² where at most 0.45 was allowed, and 55% of signs right where 80% were needed", "least_change_taken_as_resolved": "1.3 J/m²"}}}, "warnings": ["This face's ending names its highest atoms, or an ionic crystal's highest cation, which needn't make up its whole outer plane."], "caution": "Some of these results are doubtful; see the notes after them.", "work_of_adhesion_J_per_m2": 3.71, "work_to_part_J_per_m2": 3.72, "work_to_part_before_sides_relax_J_per_m2": 5.43, "work_to_part_by_PET_MAD_J_per_m2": 3.44, "given_back_as_sides_relax_J_per_m2": {"film": 1.11, "ceramic": 0.59}, "contact_angle_degrees": 0, "metal_surface_energy_J_per_m2": 1.85, "ceramic_surface_energy_mean_of_both_faces_J_per_m2": 3.21, "first_layer_above_highest_ceramic_atom_angstrom": 1.43, "first_layer_to_nearest_ceramic_atom": {"Cu–B": {"least_angstrom": 2.04, "mean_angstrom": 2.15, "film_atoms": 12, "film_atoms_near_the_least": 12, "near_means_within_angstrom": 0.35}, "Cu–Sc": {"least_angstrom": 2.65, "mean_angstrom": 2.83, "film_atoms": 12, "film_atoms_near_the_least": 11, "near_means_within_angstrom": 0.35}}, "in_the_top_angstrom_of_a_cell_of_the_bare_face": "2 B and 1 Sc", "area_angstrom2": 62.8, "film_principal_strains": [0.0187, -0.0637], "angle_as_laid_between_film_shortest_in_plane_bond_and_face_shortest_repeat_degrees": 0.0, "k_mesh": [5, 2, 1], "crystals": ["ScB₂ is indexed in P6/mmm, with a = 3.139 Å, c = 3.518 Å, as DFT relaxed it. It started from the Crystallography Open Database's entry 1510831, which PET-MAD relaxed first."], "structure_relaxed_by_PET_MAD": {"cell_angstrom": [[4.715, 0.0, 0.0], [-0.023, 13.328, 0.0], [0.0, 0.0, 26.797]], "elements": ["B", "B", "B", "B", "B", "B", "Sc", "Sc", "Sc", "B", "B", "B", "B", "B", "B", "Sc", "Sc", "Sc", "B", "B", "B", "B", "B", "B", "Sc", "Sc", "Sc", "B", "B", "B", "B", "B", "B", "Sc", "Sc", "Sc", "B", "B", "B", "B", "B", "B", "Sc", "Sc", "Sc", "B", "B", "B", "B", "B", "B", "Sc", "Sc", "Sc", "Cu", "Cu", "Cu", "Cu", "Cu", "Cu", "Cu", "Cu", "Cu", "Cu", "Cu", "Cu", "Cu", "Cu", "Cu", "Cu", "Cu", "Cu", "Cu", "Cu", "Cu", "Cu", "Cu", "Cu", "Cu", "Cu", "Cu", "Cu", "Cu", "Cu", "Cu", "Cu", "Cu", "Cu", "Cu", "Cu", "Cu", "Cu", "Cu", "Cu", "Cu", "Cu", "Cu", "Cu", "Cu", "Cu", "Cu", "Cu"], "positions_angstrom": [[3.593, 13.054, 13.288], [1.901, 4.25, 13.294], [0.176, 8.772, 13.28], [1.262, 10.138, 13.29], [4.55, 1.177, 13.329], [2.884, 5.665, 13.304], [1.156, 12.572, 12.651], [4.212, 3.678, 12.676], [2.538, 8.141, 12.676], [2.331, 10.544, 11.908], [0.779, 1.676, 11.903], [3.855, 6.137, 11.898], [3.423, 12.026, 11.89], [1.81, 3.169, 11.897], [0.162, 7.634, 11.891], [4.698, 10.0, 11.18], [3.159, 1.112, 11.248], [1.528, 5.568, 11.241], [4.462, 12.399, 10.488], [2.882, 3.518, 10.5], [1.28, 7.961, 10.496], [2.339, 9.434, 10.494], [0.807, 0.547, 10.497], [3.912, 4.993, 10.502], [2.088, 11.849, 9.774], [0.516, 2.965, 9.78], [3.636, 7.405, 9.77], [3.379, 9.817, 9.064], [1.823, 0.932, 9.064], [0.244, 5.374, 9.064], [4.425, 11.298, 9.064], [2.868, 2.412, 9.064], [1.289, 6.855, 9.064], [1.04, 9.25, 8.363], [4.199, 0.364, 8.363], [2.619, 4.807, 8.363], [0.762, 11.668, 7.606], [3.921, 2.782, 7.606], [2.341, 7.225, 7.606], [1.804, 13.145, 7.607], [0.248, 4.26, 7.607], [3.383, 8.702, 7.607], [3.119, 11.11, 6.86], [1.563, 2.225, 6.86], [4.698, 6.668, 6.86], [4.503, 9.096, 6.289], [2.946, 0.211, 6.289], [1.367, 4.654, 6.289], [0.766, 10.481, 6.289], [3.925, 1.596, 6.289], [2.345, 6.038, 6.289], [0.547, 12.925, 5.5], [3.706, 4.04, 5.5], [2.126, 8.483, 5.5], [3.886, 10.829, 13.666], [6.46, 11.114, 15.078], [4.978, 13.151, 15.098], [4.208, 15.505, 15.116], [7.352, 13.396, 15.06], [6.564, 15.42, 13.817], [5.484, 17.723, 15.081], [4.816, 19.874, 13.822], [7.832, 17.681, 15.07], [7.004, 19.931, 15.101], [5.904, 8.777, 15.074], [8.282, 8.782, 15.109], [4.425, 9.767, 17.138], [6.78, 9.735, 17.148], [5.505, 11.974, 17.19], [4.155, 14.175, 17.198], [7.867, 11.951, 17.037], [6.505, 14.224, 17.122], [5.378, 16.411, 17.151], [4.248, 18.645, 17.066], [7.736, 16.391, 17.142], [6.609, 18.613, 17.18], [5.476, 20.813, 17.074], [7.842, 20.862, 17.198], [4.286, 8.361, 19.242], [6.643, 8.361, 19.242], [5.46, 10.583, 19.242], [4.278, 12.804, 19.242], [7.818, 10.583, 19.242], [6.635, 12.804, 19.242], [5.453, 15.025, 19.242], [4.27, 17.246, 19.242], [7.81, 15.025, 19.242], [6.628, 17.246, 19.242], [5.445, 19.468, 19.242], [7.802, 19.468, 19.242], [4.28, 11.323, 21.297], [6.638, 11.323, 21.297], [5.455, 13.544, 21.297], [4.273, 15.766, 21.297], [7.813, 13.544, 21.297], [6.63, 15.766, 21.297], [5.448, 17.987, 21.297], [4.265, 20.208, 21.297], [7.805, 17.987, 21.297], [6.622, 20.208, 21.297], [5.463, 9.102, 21.297], [7.821, 9.102, 21.297]]}, "structure_relaxed_by_DFT": {"cell_angstrom": [[4.715, 0.0, 0.0], [-0.023, 13.328, 0.0], [0.0, 0.0, 26.797]], "elements": ["B", "B", "B", "B", "B", "B", "Sc", "Sc", "Sc", "B", "B", "B", "B", "B", "B", "Sc", "Sc", "Sc", "B", "B", "B", "B", "B", "B", "Sc", "Sc", "Sc", "B", "B", "B", "B", "B", "B", "Sc", "Sc", "Sc", "B", "B", "B", "B", "B", "B", "Sc", "Sc", "Sc", "B", "B", "B", "B", "B", "B", "Sc", "Sc", "Sc", "Cu", "Cu", "Cu", "Cu", "Cu", "Cu", "Cu", "Cu", "Cu", "Cu", "Cu", "Cu", "Cu", "Cu", "Cu", "Cu", "Cu", "Cu", "Cu", "Cu", "Cu", "Cu", "Cu", "Cu", "Cu", "Cu", "Cu", "Cu", "Cu", "Cu", "Cu", "Cu", "Cu", "Cu", "Cu", "Cu", "Cu", "Cu", "Cu", "Cu", "Cu", "Cu", "Cu", "Cu", "Cu", "Cu", "Cu", "Cu"], "positions_angstrom": [[3.586, 13.054, 13.255], [1.92, 4.236, 13.273], [0.194, 8.771, 13.265], [1.26, 10.141, 13.273], [4.528, 1.18, 13.307], [2.886, 5.655, 13.279], [1.141, 12.569, 12.656], [4.216, 3.674, 12.671], [2.55, 8.142, 12.678], [2.319, 10.557, 11.879], [0.766, 1.683, 11.882], [3.858, 6.148, 11.883], [3.403, 12.023, 11.871], [1.802, 3.167, 11.877], [0.165, 7.635, 11.877], [4.7, 9.997, 11.181], [3.154, 1.107, 11.235], [1.53, 5.564, 11.233], [4.452, 12.401, 10.48], [2.879, 3.518, 10.492], [1.282, 7.963, 10.491], [2.335, 9.439, 10.487], [0.8, 0.547, 10.49], [3.912, 4.997, 10.497], [2.08, 11.847, 9.768], [0.512, 2.965, 9.777], [3.636, 7.406, 9.766], [3.379, 9.817, 9.064], [1.823, 0.932, 9.064], [0.244, 5.374, 9.064], [4.425, 11.298, 9.064], [2.868, 2.412, 9.064], [1.289, 6.855, 9.064], [1.04, 9.25, 8.363], [4.199, 0.364, 8.363], [2.619, 4.807, 8.363], [0.762, 11.668, 7.606], [3.921, 2.782, 7.606], [2.341, 7.225, 7.606], [1.804, 13.145, 7.607], [0.248, 4.26, 7.607], [3.383, 8.702, 7.607], [3.119, 11.11, 6.86], [1.563, 2.225, 6.86], [4.698, 6.668, 6.86], [4.503, 9.096, 6.289], [2.946, 0.211, 6.289], [1.367, 4.654, 6.289], [0.766, 10.481, 6.289], [3.925, 1.596, 6.289], [2.345, 6.038, 6.289], [0.547, 12.925, 5.5], [3.706, 4.04, 5.5], [2.126, 8.483, 5.5], [3.838, 10.804, 13.648], [6.421, 11.1, 15.076], [5.007, 13.16, 15.091], [4.259, 15.496, 15.106], [7.384, 13.369, 15.046], [6.596, 15.387, 13.766], [5.526, 17.698, 15.066], [4.826, 19.865, 13.807], [7.871, 17.662, 15.058], [7.04, 19.9, 15.082], [5.948, 8.741, 15.059], [8.331, 8.724, 15.094], [4.414, 9.774, 17.118], [6.77, 9.738, 17.132], [5.485, 11.978, 17.171], [4.173, 14.18, 17.182], [7.844, 11.963, 17.049], [6.524, 14.22, 17.097], [5.396, 16.415, 17.148], [4.256, 18.647, 17.047], [7.755, 16.394, 17.121], [6.616, 18.618, 17.162], [5.474, 20.822, 17.067], [7.835, 20.862, 17.181], [4.286, 8.358, 19.214], [6.643, 8.358, 19.214], [5.46, 10.58, 19.214], [4.278, 12.801, 19.214], [7.818, 10.58, 19.214], [6.635, 12.801, 19.214], [5.453, 15.022, 19.214], [4.27, 17.243, 19.214], [7.81, 15.022, 19.214], [6.628, 17.243, 19.214], [5.445, 19.465, 19.214], [7.802, 19.465, 19.214], [4.28, 11.32, 21.27], [6.638, 11.32, 21.27], [5.455, 13.541, 21.27], [4.273, 15.762, 21.27], [7.813, 13.541, 21.27], [6.63, 15.762, 21.27], [5.448, 17.984, 21.27], [4.265, 20.205, 21.27], [7.805, 17.984, 21.27], [6.622, 20.205, 21.27], [5.463, 9.099, 21.27], [7.821, 9.099, 21.27]]}, "work_of_adhesion_is_capped": "The calculated work to part is larger than the metal's own work of cohesion, so the work of adhesion is the latter. The work to part is the interface's, and a margin of under about 0.1 J/m² doesn't settle which would break first.", "notes_on_the_results": {"warnings": ["The first layer has been pulled out of shape. For 3 of its 12 Cu, the nearest atom of the film's other layers is 3.46 to 3.66 Å away, against 2.48 Å as it was laid. Parting the film just behind that layer wasn't calculated.", "The ceramic's top, from which the height is taken, is at its highest B, and 0.21 Å above the bare face's. Of the atoms in its outer 1 Å, 6 of 6 B have risen by 0.16 to 0.21 Å and 1 of 3 Sc has sunk by 0.11 Å. The rest have kept their heights within 0.1 Å.", "In every placing that PET-MAD tried, some atom left its layer, so this interface is not abrupt."]}, "run_times": ["search of a film's placings with PET-MAD (102 atoms): 123 s on 16 vCPUs (AMD EPYC).", "r²SCAN+rVV10 relaxation of a slab, 5 runs (48 to 102 atoms): 36 to 908 s each on 16 vCPUs (AMD EPYC, Intel Xeon)."]}